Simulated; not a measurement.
{"formula": "Cs2Ag2CdCl6", "space_group": "R-3m", "property": "effective masses", "method": {"name": "r²SCAN+rVV10 without spin–orbit coupling or phonons, as the bare bands' conductivity masses, averaged over each edge's carriers at 300 K", "program": "The DFT code and BoltzTraP2 26.3.1", "known_error": "In our tests against HSE06 with spin–orbit coupling, r²SCAN's mean masses were 8% off for the electrons of 12 semiconductors and 13% off for the holes of nine, which were mostly too light."}, "notes": ["A carrier's mass is the harmonic mean over directions.", "The distance to the next band is the least at one k-point, among the states within 0.1 eV of the edge.", "Spin–orbit coupling splits a degenerate valence top, and can make the holes' density-of-states mass lighter.", "The remaining notes are on the crystal's structure and ground state.", "r²SCAN+rVV10 puts Cu's and Ag's filled d levels too high, so such a compound's gap is typically 1 to 2 eV too narrow, and can close."], "structure": {"cell": {"a": 7.761, "c": 19.059}, "sites": [["Cs", "6c", 0, 0, 0.2367], ["Ag", "6c", 0, 0, 0.4255], ["Cd", "3a", 0, 0, 0], ["Cl", "18h", 0.1511, 0.8489, 0.0859]], "relaxed_in": "r²SCAN+rVV10", "starting_structure": "a calculated one from the Alexandria database"}, "values": {"electron_mass_mₑ": 0.31, "electron_masses_by_direction_mₑ": {"in the ab plane": 0.28, "along c": 0.39}, "electron_density_of_states_mass_mₑ": 0.31, "effective_density_of_conduction_states_at_300_K_per_cm3": 4.3e+18, "conduction_bottom_at": "Γ", "distance_to_the_next_conduction_band_eV": 2.07, "hole_mass_mₑ": 2.1, "hole_masses_by_direction_mₑ": {"in the ab plane": 1.5, "along c": 22}, "hole_density_of_states_mass_mₑ": 7.0, "effective_density_of_valence_states_at_300_K_per_cm3": 4.7e+20, "valence_top_at": "Γ", "distance_to_the_next_valence_band_eV": 0.0}, "ground_state": {"method": "r²SCAN+rVV10", "program": "dft", "energy_above_hull_meV_per_atom": 64, "magnetic_order": "none"}, "notes_on_the_results": {"notes": ["Two bands meet at the valence top, to within 5 meV."]}, "run_times": {"this_property": ["r²SCAN+rVV10 single point with band energies, 2 runs (11 atoms, 3×3×3 k-mesh): 8 s (bands at 1 k-point) and 16 s (bands at 28 k-points) on 4 vCPUs (Intel Xeon).", "r²SCAN+rVV10 single point with band energies, 5 runs (11 atoms, 3×3×3 k-mesh): from 9 s (bands at 168 k-points) to 24 s (bands at 320 k-points) on 16 vCPUs (Intel Xeon), summing to 78 s.", "BoltzTraP2, band interpolation and Boltzmann transport (11 atoms, 5 bands, 475 irreducible k-points): 9 s on 4 vCPUs (AMD EPYC).", "Together these used 23 vCPU-minutes."]}}